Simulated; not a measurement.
{"step": "Mo(EtCp)* + O* → Mo(cyclo[C(CH2CH2)CHCHCHCH])* + OH*", "abbreviations": {"EtCp": "ethylcyclopentadienyl, C7H9"}, "face": "Mo(110)", "about": "Part of a network of reactions for the thermal atomic layer deposition of Mo on itself. The slab was cut from the crystal at rev-vdW-DF2's lattice (a = 3.149 Å), and is 6.7 Å thick, with its lowest 50% of atoms held. In rev-vdW-DF2's tests of this slab with Cl, CO and an adatom, a finer k-mesh than the energies' moved an energy of adsorption by up to 0.03 eV (1.5%), a wider cell (where the site was the same) by 0.02 eV (0.8%), and more held layers by 0.02 eV (0.9%), where the percentages are of those energies' mean size. ", "method": "Plane-wave PAW DFT in our DFT code. rev-vdW-DF2 made the structures and vibrations, from starts that learned potentials proposed, and r²SCAN+rVV10, optB88-vdW and RPBE are single points on those structures. optB88-vdW is close kin to rev-vdW-DF2, so their agreement shows little, and RPBE has no dispersion, so it binds large fragments too weakly. A star marks what is adsorbed. Each fragment is alone in its cell on a clean face, where a film that grows is crowded and rough. Energies are electronic, with no zero-point energy unless they say so. The slab is Mo64, with its lowest 32 atoms held, in a cell of 1.12 nm² by 25 Å, with a dipole correction. Its k-mesh is 2×2 shifted for structures and 3×3 for energies, which are extrapolated from a Gaussian smearing of 0.2 eV. Each energy had a search for lower electronic states. rev-vdW-DF2's also tested for a magnet, and the other methods have spin only where it found one. Wavenumbers are with the slab held still, so by the reduced mass the stretch of a bond to one of its atoms is too low, by up to about half where that atom is much the lighter. Reactants and products are each at their lowest found, and apart, from runs that aren't among those timed here. Atoms count as bonded within 1.22 times the sum of their covalent radii plus 0.1 Å, and hollows of different stacking aren't told apart.", "search": "The learned potential PET-MAD began 18 scans and 40 guesses with the bonds half made, and refined the lowest, which it also tried at 24 other places. Another learned potential climbed from 32 copies of the lowest tops. DFT tried 4 of the lowest paths, and a lower one may exist. Moves between sites and conformers are taken to be faster than the step. One calculator jumped between all these structures, which is the likely cause of any warning on its trajectory's energy.", "known_errors": ["Against 15 barriers of small molecules on Ru, Rh, Ir and NiAl, derived from measurements (three are those of functionals that match molecular beams, one of them RPBE), the mean absolute error was 0.41 eV (46% of the mean size) in rev-vdW-DF2, 0.50 (55%) in r²SCAN+rVV10, 0.35 (39%) in optB88-vdW and 0.16 (18%) in RPBE. On average rev-vdW-DF2 put the 7 from the gas 0.56 eV (77%) too low, the 5 splittings on the surface 0.29 eV (31%) too low and the 3 recombinations 0.28 eV (22%) too high. In rev-vdW-DF2, 29 differences between them of over 0.2 eV (0.87 on average) were 58% off, and 86% had the right sign. So rev-vdW-DF2 missed our pass mark (0.2 eV and 25%, with differences under 50% off and 85% right in sign). RPBE met it. Trends between faces are barely tested. No measured case had a halogen, a precursor or a large ligand, or was on Mo or a silicide.", "In all 26 whole reactions that were checked against tabulated enthalpies (of metal halides, carbonyls and RuO₄), all four methods put the way from the gaseous precursor to the film too far uphill, by a mean 1.6 to 1.9 eV a molecule (47% to 57% of the mean size). Their spread doesn't show this error, and how it's shared among the steps is unknown.", "A random 162 steps were searched again on PET-MAD alone, about three times as hard and from another seed. In rev-vdW-DF2 its top was over 0.1 eV lower (about 14% of a typical barrier) in 24, and that much higher in 11. Only 10 of the lower ones were converged saddles that lead to the products, and those were at most 0.5 eV lower.", "As a test of the program alone, VASP made r²SCAN+rVV10 single points on the same structures for 1099 steps of smaller fragments without spin. Its barriers differed from our DFT code's by a mean 0.004 eV (0.6% of their mean size), and by at most 0.03."], "outcome": "The top is a saddle that was converged on DFT's forces, with a negative curvature along its mode. DFT relaxations from its two sides gave the structures before and after it. Those could stop at 0.05 eV/Å, so either may be a shelf and no true minimum.", "top_above_the_reactants_eV": {"rev-vdW-DF2": 1.9, "r²SCAN+rVV10": 1.94, "optB88-vdW": 1.96, "RPBE": 2.06, "range": "0.16 eV, 8% of their mean size (0.06 eV without RPBE)"}, "reaction_energy_eV": {"rev-vdW-DF2": 0.67, "r²SCAN+rVV10": 0.62, "optB88-vdW": 0.83, "RPBE": 0.98, "range": "0.36 eV, 46% of their mean size (0.21 eV without RPBE)", "signs": "agree"}, "rates": {"about": "By transition-state theory, at kT/h over the highest in free energy of the top and the two sides, with no tunnelling, diffusion or count of equivalent paths. Where two fragments meet, a constant is per site, and is to be multiplied by both coverages. The adsorbate's atoms vibrate harmonically on a rigid slab, with imaginary modes and those under 50 cm⁻¹ raised to that, which understates the entropy of what is loosely bound.", "°C": [200, 300, 400], "forward": {"rev-vdW-DF2_zero_point_change_to_the_top_eV": -0.13, "rev-vdW-DF2_prefactor_over_the_top_at_300_°C_per_s": "1.5e+12", "log10_rate_constant_per_s": {"rev-vdW-DF2": [-6.6, -3.3, -1.0], "r²SCAN+rVV10": [-7.1, -3.7, -1.3], "optB88-vdW": [-7.3, -3.9, -1.4], "RPBE": [-8.4, -4.8, -2.2], "range": [1.8, 1.5, 1.2], "range_without_RPBE": [0.7, 0.6, 0.4]}}, "backward": {"rev-vdW-DF2_zero_point_change_to_the_top_eV": -0.05, "rev-vdW-DF2_prefactor_over_the_top_at_300_°C_per_s": "1.0e+13", "log10_rate_constant_per_s": {"rev-vdW-DF2": [0.4, 2.7, 4.2], "r²SCAN+rVV10": [-0.6, 1.8, 3.5], "optB88-vdW": [1.4, 3.5, 4.9], "RPBE": [2.0, 3.9, 5.3], "range": [2.6, 2.1, 1.8], "range_without_RPBE": [2.0, 1.7, 1.4]}}}, "in_rev-vdW-DF2": {"apart": {"Mo(EtCp)*": "Mo to 4 Mo; H to 1 Mo; C to 1 Mo (×3); C to 3 Mo; C to 2 Mo", "O*": "O to 3 Mo", "Mo(cyclo[C(CH2CH2)CHCHCHCH])*": "Mo to 4 Mo; C to 2 Mo (×3); C to 1 Mo (×3); H to 1 Mo; C to 3 Mo", "OH*": "O to 3 Mo"}, "along_the_path": {"before": {"eV_against_the_top_on_the_structures_mesh": -1.31, "parting_C2–H3_Å": 1.11, "forming_H3–O18_Å": 2.92, "bonded": "Mo to 4 Mo; C to 2 Mo (×2); C to 1 Mo (×3); O to 3 Mo"}, "top": {"eV_against_the_top_on_the_structures_mesh": 0.0, "parting_C2–H3_Å": 1.46, "forming_H3–O18_Å": 1.19, "bonded": "Mo to 4 Mo; C to 1 Mo (×4); H to 1 Mo; C to 2 Mo (×2); O to 3 Mo"}, "after": {"eV_against_the_top_on_the_structures_mesh": -0.8, "parting_C2–H3_Å": 3.0, "forming_H3–O18_Å": 0.97, "bonded": "Mo to 4 Mo; C to 2 Mo (×2); H to 1 Mo; C to 1 Mo (×4); O to 3 Mo"}}, "at_the_top": {"bonds_to_the_slab_Å": {"Mo1–Mo(s)": [2.4, 2.43, 2.84, 2.88], "C2–Mo(s)": [2.42], "H3–Mo(s)": [2.0], "C9–Mo(s)": [2.48, 2.56], "C10–Mo(s)": [2.15], "C12–Mo(s)": [2.4, 2.62], "C14–Mo(s)": [2.23], "C16–Mo(s)": [2.41], "O18–Mo(s)": [2.08, 2.09, 2.31]}, "own_bonds_Å": {"C2–C6": 1.53, "C6–C9": 1.51, "C9–C10": 1.47, "C10–C12": 1.48, "C12–C14": 1.47, "Mo1–C16": 2.4, "C9–C16": 1.48, "C14–C16": 1.5, "Mo1–H17": 2.15, "H3–O18": 1.19}, "bader_charge_e": -2.09, "bader_charges_e": {"Mo1": 0.05, "C2": -0.36, "C6": 0.06, "C9": -0.19, "C10": -0.23, "C12": -0.27, "C14": -0.21, "C16": -0.28, "O18": -1.13}, "work_function_eV": {"clean": 4.84, "with_it": 3.86}, "d_band_centre_of_the_bonded_atoms_when_clean_eV": -0.21, "largest_move_of_a_slab_atom_Å": 0.2, "wavenumbers_cm-1": "1182i 81 109 125 134 152 197 220 228 247 314 326 331 369 387 417 523 556 565 594 674 687 704 723 787 844 871 874 912 954 979 980 1005 1044 1065 1126 1149 1182 1215 1225 1245 1284 1301 1333 1423 1585 2599 2785 2847 2897 2928 2933 3043 3058", "structure_Å": "Mo1 0.00 0.00 1.87; C2 -3.43 3.96 2.42; H3 -2.21 4.56 1.87; H4 -3.35 4.82 3.12; H5 -4.53 3.88 2.27; C6 -2.87 2.68 3.04; H7 -1.77 2.77 3.12; H8 -3.26 2.55 4.08; C9 -3.22 1.43 2.27; C10 -4.63 1.00 2.24; H11 -5.37 1.49 2.87; C12 -4.62 -0.47 2.04; H13 -5.48 -1.06 2.41; C14 -3.24 -0.96 2.19; H15 -3.02 -1.87 2.75; C16 -2.35 0.23 2.32; H17 -1.67 0.23 3.22; O18 -1.15 4.84 1.40; Mo(s) -0.91 -1.32 0.05; Mo(s) -1.91 1.23 0.17; Mo(s) 1.81 -1.33 0.08; Mo(s) 0.89 1.27 0.05; Mo(s) -2.77 3.85 0.09; Mo(s) -4.58 1.29 0.11; Mo(s) -3.64 -1.34 0.03; Mo(s) 0.05 3.83 0.04; Mo(s) -0.93 6.45 0.08"}}, "doubts": ["Some of these results are doubtful; see the notes after them."], "notes_on_the_results": {"doubts": ["Mo(EtCp)* has a ring that lies on the slab, and holds its Mo by only one carbon, so it's well on the way to splitting.", "Mo(cyclo[C(CH2CH2)CHCHCHCH])* has a ring that lies on the slab, and holds its Mo by only one carbon, so it's well on the way to splitting."]}, "run_times": ["a search for a fragment's poses with the learned potential PET-MAD (81 atoms): 628 s on 16 vCPUs (Intel Xeon).", "a search for a step's saddles with the learned potential PET-MAD (82 atoms): 1,361 s on 16 vCPUs (Intel Xeon).", "rev-vdW-DF2 search for a saddle and its ends in our DFT code, with the learned potential PET-MAD choosing the steps, 2 runs (82 atoms): 1,039 to 1,174 s each on 16 vCPUs (AMD EPYC).", "rev-vdW-DF2 relaxation of a slab in our DFT code (64 atoms): 29 s on 16 vCPUs (AMD EPYC).", "rev-vdW-DF2 single point on a slab in our DFT code, with a search for lower electronic states, 3 runs (64 to 82 atoms): 20 to 363 s each on 16 vCPUs (AMD EPYC).", "r²SCAN+rVV10 single point on a slab in our DFT code, with a search for lower electronic states, 2 runs (64 to 82 atoms): 166 to 369 s each on 16 vCPUs (AMD EPYC, Intel Xeon).", "optB88-vdW single point on a slab in our DFT code, with a search for lower electronic states, 2 runs (64 to 82 atoms): 41 to 57 s each on 16 vCPUs (AMD EPYC).", "RPBE single point on a slab in our DFT code, with a search for lower electronic states, 2 runs (64 to 82 atoms): 45 to 96 s each on 16 vCPUs (AMD EPYC, Intel Xeon).", "searches for saddles and their ends with a learned potential, and not DFT (82 atoms): 27 s on one shared H100.", "rev-vdW-DF2 force constants of an adsorbate by finite differences in our DFT code, 3 runs (82 atoms): 727 to 2,564 s each on 16 vCPUs (AMD EPYC, Intel Xeon)."]}